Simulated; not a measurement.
{"material": "amorphous Ta₆₂Cu₃₈", "nominal_atomic_percent": {"Cu": 38.0, "Ta": 62.0}, "how_its_cells_were_made": "The learned potential PET-MAD-S 1.6 cooled 6 melts of about 100 atoms (starting temperature 2400 to 2600 K) at 19 to 21 K/ps, with its pressure corrected to DFT's, to 45% of their starting temperature, and then to 300 K in a few ps. VASP, in r²SCAN at one k-point, without spin, then relaxed each glass's atoms and volume at 0 K. So fast a quench leaves more disorder than a real glass has, and the composition may really crystallise or unmix.", "cell": "Number 4 of 6. One cell's values scatter about the glass's.", "atoms_in_the_cell": {"Cu": 38, "Ta": 62}, "structure": {"method": "A learned potential's quench, relaxed in r²SCAN by VASP.", "cubic_cell_side_angstrom": 11.678, "positions_angstrom": {"Cu": [[4.19, 4.35, 4.33], [6.34, 1.69, 1.45], [7.21, 7.32, 10.68], [2.39, 2.66, 5.08], [9.32, 11.03, 11.25], [9.74, 1.01, 9.31], [11.14, 3.22, 8.76], [8.08, 8.11, 5.18], [6.84, 3.23, 7.39], [7.56, 9.46, 0.46], [10.9, 3.17, 3.27], [10.26, 9.27, 6.67], [10.47, 1.13, 1.63], [3.74, 7.12, 0.08], [9.27, 2.56, 7.1], [8.19, 8.56, 2.76], [4.32, 9.82, 4.5], [9.76, 6.78, 6.04], [9.84, 0.26, 6.93], [11.49, 0.86, 10.84], [5.74, 10.61, 1.75], [9.3, 4.02, 5.18], [6.62, 11.62, 11.2], [11.15, 5.43, 4.38], [0.5, 11.2, 1.11], [11.5, 9.75, 10.7], [10.38, 7.71, 3.57], [3.69, 3.66, 0.47], [9.68, 10.24, 8.87], [9.32, 8.58, 10.58], [2.52, 9.66, 6.19], [9.14, 4.95, 7.74], [11.4, 7.35, 11.6], [9.88, 1.31, 4.43], [8.98, 7.25, 0.9], [4.5, 2.92, 8.5], [0.23, 1.01, 8.28], [5.44, 5.39, 11.5]], "Ta": [[6.53, 9.76, 9.25], [2.98, 0.18, 4.82], [2.14, 3.75, 7.61], [1.97, 5.22, 5.27], [5.58, 0.79, 3.73], [6.7, 3.71, 4.75], [1.25, 6.92, 2.91], [11.68, 2.67, 5.84], [8.5, 2.92, 2.66], [4.93, 7.36, 9.28], [3.25, 7.54, 4.89], [4.64, 0.4, 9.37], [2.58, 0.6, 7.51], [7.59, 0.95, 5.52], [9.75, 10.35, 4.25], [6.69, 5.23, 9.13], [8.62, 3.31, 9.58], [5.59, 8.25, 6.65], [8.45, 1.74, 0.02], [5.31, 11.17, 6.68], [5.78, 6.63, 4.1], [2.15, 11.21, 10.56], [11.52, 5.28, 7.05], [7.26, 5.83, 6.33], [9.61, 5.9, 10.23], [1.99, 8.04, 10.09], [4.75, 2.16, 6.09], [10.34, 9.5, 1.55], [6.32, 7.25, 1.4], [0.47, 7.85, 5.65], [2.13, 2.52, 10.05], [11.1, 7.67, 8.66], [8.18, 11.57, 2.27], [5.95, 2.89, 10.61], [0.7, 5.34, 9.61], [6.02, 4.17, 2.11], [0.77, 0.98, 3.39], [7.27, 0.85, 8.55], [10.62, 5.49, 1.74], [10.79, 3.39, 11.67], [8.18, 7.66, 8.1], [4.5, 9.63, 11.31], [2.37, 6.94, 7.61], [4.04, 8.55, 2.34], [0.79, 9.9, 8.18], [1.49, 5.24, 0.34], [6.76, 10.05, 4.27], [1.67, 8.9, 0.92], [3.5, 5.08, 9.76], [3.68, 2.28, 2.82], [3.72, 5.75, 2.25], [0.34, 11.33, 5.79], [1.1, 9.72, 3.51], [3.03, 11.18, 1.99], [4.62, 5.17, 6.84], [8.31, 5.87, 3.35], [7.91, 10.2, 6.84], [3.66, 9.64, 8.51], [8.05, 4.73, 0.38], [1.56, 1.99, 0.89], [1.5, 4.0, 2.78], [4.26, 1.01, 0.26]]}}, "density": {"method": "The volume that VASP's r²SCAN gave after the learned potential's quench.", "known_error": "Against 31 measured amorphous metals it was 3% high on average, and its root-mean-square error in a change was 9%.", "g_per_cm3": 14.2}, "resistivity": {"method": "Calculated by the Kubo–Greenwood formula, in r²SCAN without spin, by our plane-wave PAW DFT code, at 500 eV on a shifted 3×3×3 mesh. The formula's delta function is broadened to a half-width of 0.1 eV at 1/e of its height. The conductivity is averaged over the axes. The structure is VASP's relaxed one, with no thermal motion, so the temperature enters only by the Fermi function. Spin–orbit coupling, localisation beyond the cell, and a real sample's impurities, voids and surfaces are left out.", "known_error": "It narrowly missed our bar on 93 measured amorphous metals with under 40% of Mn, Fe and Co. It was about 10% low on average, and the root-mean-square error of the logarithm was 26% (32% among films), against 53% for one constant. By a split made afterwards, the 71 that are based on transition metals give 21% against 28%, with 83% of clearly different pairs in the right order, where our bar is 85%. All ten that measure over 300 µΩ cm came out at 0.4 to 0.7 of that. Only one of the 93 held nitrogen, and none was a boride or phosphide of an early transition metal.", "at_300_k_microohm_cm": 153.0, "at_other_broadenings_microohm_cm": {"0.05 eV": 158.0, "0.2 eV": 153.0, "0.4 eV": 148.0}, "notes_on_the_results": {"cautions": ["Among the checked alloys that were calculated at 100 to 200 µΩ cm, one constant did as well as this method (22%), so a small difference from another such alloy may not be real."]}}, "density_of_states": {"method": "Our sums over the same levels, in r²SCAN without spin, by our plane-wave PAW DFT code, each broadened by exp(−x²/s²) with s = 0.15 eV, and counting both spins.", "known_error": "It wasn't checked against measurements. A measured Sommerfeld coefficient is larger than the bare one, by the electrons' coupling to vibrations and spins.", "at_the_fermi_level_per_ev_and_atom": 0.71}, "run_times": ["r²SCAN ground state and Kubo–Greenwood sums in our DFT code (100 atoms): 403 s on 16 vCPUs (AMD EPYC)."]}